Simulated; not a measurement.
{"formula": "CeRhAsN", "space_group": "P4/nmm", "property": "Bader charges", "method": {"name": "r²SCAN, with Bader's analysis of the density", "program": "our DFT code", "known_error": "In our tests on over 100 crystals, our DFT code's and VASP's mean charges of an element differed by 0.01 e in the median, and by about 0.3 e at most, in perchlorates, where our DFT code's match a calculation with all the electrons."}, "notes": ["A Bader charge is not an oxidation state: in a salt it's usually smaller, and in an alloy it also counts how the atoms share the space.", "Our own script averages the atoms' charges, and gives any maximum of the density on a bond between two like atoms of a non-metal or metalloid to those atoms.", "Electrons between the atoms, as in an electride, count as an atom's unless the density has a maximum there.", "The remaining notes are on the crystal's structure and ground state.", "r²SCAN leaves the 4f electron of trivalent Ce at the Fermi level, which can make an insulator a metal. A partly filled 4f shell has several states in r²SCAN, and a calculation can end in one that is up to 0.1 eV per atom above the lowest."], "values": {"mean_charges_e": {"Ce": 1.95, "Rh": -0.27, "As": -0.24, "N": -1.45}, "mean_basin_volumes_Å3": {"Ce": 17.8, "Rh": 17.8, "As": 20.1, "N": 12.9}}, "structure": {"origin_choice": 2, "cell": {"a": 4.024, "c": 8.484}, "sites": [["Ce", "2c", 0.25, 0.25, 0.372], ["Rh", "2a", 0.75, 0.25, 0], ["As", "2c", 0.25, 0.25, 0.8379], ["N", "2b", 0.75, 0.25, 0.5]], "relaxed_in": "r²SCAN", "starting_structure": "a calculated one from the Alexandria database"}, "ground_state": {"method": "r²SCAN", "program": "our DFT code", "energy_above_hull_meV_per_atom": 0, "magnetic_order": "none"}, "repeats": [{"of": "Bader's analysis", "report": ["The program critic2 divided VASP's r²SCAN density of our DFT code's structure among the atoms by Bader's method.", "Bader charges, in e, as each element's mean: Ce +1.94, Rh −0.28, As −0.22 and N −1.44."]}], "run_times": {"this_property": ["Our DFT code, r²SCAN single point with Bader charges (8 atoms, 576 k-points): 76 s on 4 vCPUs (Intel Xeon)."]}}